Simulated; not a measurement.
{"material": "amorphous SiO₂/largely crystalline HfO₂ with an oxide layer of 75% Sr and 25% Zr", "family": "dipole layers between amorphous silica and largely crystalline hafnia", "design": {"dopant": "Sr", "codopant": "Zr", "share": 25}, "added_cations_1e14_per_cm2": {"Sr": 5.44, "Zr": 1.81}, "method": "Learned potentials made this structure. NEP89 quenched the two films, and PET-MAD relaxed them, and then, with every mass set to 25 u, melted the middle of the stack at 5000 K, held it at 3200 K for 4.5 ps, cooled it to 1400 K in 9 ps and then to 100 K, and relaxed it. r²SCAN at 500 eV (PAW, Γ point, dipole correction) then relaxed it for up to 12 steps, towards 0.12 eV/Å. Atoms tagged 0 stayed where the potentials put them, and those tagged 2 moved as one body. The undoped stacks' and crystalline oxides' values were calculated beforehand in the DFT code, with the same PAW files. A threshold shift is the vacuum step of a blank, which is the same stack with a layer of HfO₂, less this stack's.", "check_against_measurements": "This method missed its check: for six elements, differences between mean shifts were 0.32 V off, where 0.25 was allowed and predicting no change gives 0.44. That supports a large change's direction, and not its size. The other quantities are unchecked. Measured with Sr alone, in other stacks: the most negative of five caps of unknown dose (Kirsch et al., Applied Physics Letters, 2008), whose shifts were 0.25 to 0.6 V in size (Sivasubramani et al., VLSI Symposium 2007). No measured shift was compared for Zr.", "limits": "There is no silicon channel, gate metal or fixed charge, and the layer was put at the interface by hand. The potentials have no explicit long-range electrostatics. PET-MAD's energies favour large dipoles more than r²SCAN's do, so it probably exaggerates differences between layers. The slab's free faces can set its gap. The melt's height is fixed by an assumed volume for each oxide, which the added thickness mostly repeats.", "note": "This is one small glass. Its step scatters from glass to glass by 0.6 to 1.2 V, depending on the layer, so only the mean of many is a prediction. A state's shares are as the DFT code divides it among the atoms, and another division would give other shares.", "zero_of_the_shifts": "The blank only adds HfO₂ to HfO₂, which should shift nothing, yet its vacuum step lies 0.26 ± 0.05 V from that of the stack with no layer, for an unknown cause. So the zero of these shifts is unsure by about that much, and those from the blank were mostly more negative than the measured ones.", "threshold_shift_of_all_cells_V": {"mean": -1.057, "standard_error": 0.075, "cells": 128, "mean_from_the_stack_with_no_layer": -0.793}, "r2SCAN": {"vacuum_step_hafnia_less_silica_eV": -0.369, "slab_gap_eV": 4.125, "highest_filled_state_shares": {"O": 0.96, "Si": 0.0, "Hf": 0.04, "Sr": 0.0, "Zr": 0.0}, "lowest_empty_state_shares": {"O": 0.5, "Si": 0.07, "Hf": 0.02, "Sr": 0.09, "Zr": 0.31}, "threshold_shift_V": -1.258, "largest_force_left_eV_per_angstrom": 0.105, "dopants": {"Sr": {"effective_coordination_number": 5.34, "oxygen_bond_angstrom": 2.511, "share_of_its_oxygens_on_Si": 0.59, "share_of_its_oxygens_on_Hf": 0.44}, "Zr": {"effective_coordination_number": 5.29, "oxygen_bond_angstrom": 2.079, "share_of_its_oxygens_on_Si": 0.73, "share_of_its_oxygens_on_Hf": 0.36}}, "Si_O_Si_bridges": 42, "oxygens_on_one_Si": 13, "O_O_bonds": 0}, "structure_from_the_learned_potentials": {"cell_angstrom": [10.5, 10.5, 29.0], "elements": "O O O Si O Si Si Si O O O O O O Si O Si Si O O O O O O Si O Si O O Si Si Si O Si O O O Si Si O O O O O O O O Si O O O Si O Si O O O O O O Si O Si O Si O Si O Si O Si O O O O O O O Hf O O O O O O Hf Hf Hf O Hf O Hf O O Hf O O O O O O O O O O Hf O O Hf O O O O Hf O Hf Hf O O O O Hf O Hf O O Hf O O O Hf Hf O O Hf Hf Hf Hf O Hf Hf O O Hf Sr O Zr O Sr Zr O Sr O Sr O Sr O Sr O O O O", "tags": "101000111111111001111000110001010101111100111011101011100000001001110000112112112122122211111222121211211222112211112222212112211111212222212221111111111111111111", "positions_angstrom": [[5.172, 5.142, 10.002], [4.009, 0.845, 5.742], [1.537, 2.596, 12.542], [4.506, 9.771, 5.856], [3.148, 3.468, 6.209], [2.521, 4.906, 6.805], [3.558, 5.058, 9.719], [9.17, 2.971, 9.261], [5.092, 0.083, 12.396], [9.928, 6.498, 11.352], [9.55, 3.374, 12.503], [1.555, 7.042, 15.433], [2.783, 6.146, 10.574], [8.027, 8.042, 12.345], [4.595, 2.494, 15.574], [4.399, 2.02, 8.102], [7.486, 9.611, 6.048], [4.101, 2.139, 9.674], [3.645, 2.648, 14.162], [5.533, 1.891, 10.448], [7.84, 0.158, 12.064], [7.993, 0.663, 5.907], [10.472, 0.589, 6.291], [8.596, 8.468, 5.634], [5.082, 0.344, 10.802], [5.373, 7.029, 11.632], [9.773, 7.464, 6.189], [3.448, 8.718, 5.145], [9.188, 4.302, 8.319], [1.964, 2.514, 14.168], [3.411, 1.947, 6.804], [8.379, 6.633, 11.576], [0.634, 7.739, 5.3], [0.424, 3.375, 11.611], [2.069, 1.305, 7.462], [3.079, 8.687, 13.971], [1.579, 7.07, 12.629], [8.868, 9.4, 11.76], [1.116, 6.481, 11.147], [8.049, 3.382, 10.364], [2.666, 6.396, 6.097], [0.243, 10.16, 8.687], [9.07, 8.964, 10.152], [3.496, 0.702, 10.319], [1.042, 4.794, 11.288], [9.349, 5.873, 6.117], [5.769, 9.766, 9.85], [2.407, 7.215, 14.002], [1.004, 7.806, 10.028], [8.902, 1.745, 8.185], [3.327, 3.464, 10.186], [9.834, 4.478, 6.83], [7.543, 6.484, 10.192], [8.07, 3.759, 11.949], [0.022, 2.66, 10.169], [1.863, 9.152, 6.985], [10.144, 7.732, 7.766], [6.03, 9.548, 5.275], [9.42, 3.087, 6.025], [0.948, 4.583, 6.979], [9.185, 1.55, 6.585], [3.348, 5.159, 8.163], [5.928, 6.61, 10.191], [7.209, 9.273, 7.611], [2.166, 7.961, 5.871], [6.854, 2.988, 12.638], [10.348, 8.613, 9.18], [7.788, 5.323, 12.425], [1.078, 0.036, 7.347], [4.611, 9.432, 7.454], [5.838, 8.989, 8.409], [5.655, 7.423, 8.797], [0.625, 2.417, 18.247], [8.559, 5.532, 17.94], [1.694, 4.24, 23.802], [5.871, 2.52, 18.244], [8.313, 7.73, 19.595], [4.133, 0.731, 23.852], [9.851, 0.761, 18.566], [8.403, 4.186, 20.07], [1.729, 2.493, 21.846], [3.477, 9.468, 18.124], [1.693, 0.74, 23.799], [6.946, 7.734, 23.803], [8.406, 0.684, 20.02], [5.571, 4.234, 22.329], [0.322, 4.236, 22.327], [8.239, 5.983, 23.427], [0.571, 4.267, 20.185], [7.228, 2.454, 19.741], [5.456, 7.849, 16.372], [1.929, 6.006, 19.655], [5.89, 5.898, 18.296], [4.136, 4.233, 23.853], [5.57, 0.732, 22.33], [9.384, 0.736, 23.855], [3.148, 7.647, 19.775], [1.731, 9.484, 21.845], [8.503, 9.853, 17.781], [9.386, 4.235, 23.852], [0.77, 9.784, 18.039], [0.664, 7.674, 20.074], [9.702, 2.487, 22.037], [0.569, 0.712, 20.219], [6.797, 10.126, 14.738], [8.237, 9.482, 23.428], [9.707, 9.488, 22.039], [4.454, 2.482, 22.039], [7.314, 9.458, 19.753], [0.908, 5.418, 17.812], [6.981, 5.985, 21.844], [9.705, 5.985, 22.033], [5.978, 9.573, 18.208], [4.585, 4.178, 18.572], [3.102, 4.344, 19.965], [9.818, 4.085, 18.573], [8.236, 2.484, 23.43], [4.456, 9.482, 22.037], [6.982, 9.479, 21.846], [6.945, 4.237, 23.8], [1.695, 7.733, 23.796], [4.532, 0.814, 18.504], [1.732, 5.981, 21.84], [7.07, 9.138, 16.43], [3.488, 5.988, 14.284], [4.456, 5.982, 22.036], [0.32, 0.738, 22.329], [3.373, 2.523, 18.346], [3.072, 0.677, 19.949], [5.855, 4.188, 20.206], [1.965, 9.411, 19.674], [1.97, 2.468, 19.765], [9.387, 7.733, 23.849], [5.833, 0.757, 20.172], [0.322, 7.734, 22.324], [5.574, 7.732, 22.33], [2.986, 5.982, 23.425], [2.986, 2.484, 23.428], [4.136, 7.732, 23.853], [7.352, 5.954, 19.714], [2.987, 9.481, 23.427], [6.979, 2.483, 21.847], [6.942, 0.733, 23.8], [4.701, 7.746, 18.384], [4.659, 4.587, 12.562], [3.403, 5.971, 17.861], [6.647, 1.082, 13.383], [10.25, 9.676, 12.445], [2.365, 9.906, 16.021], [2.374, 5.29, 16.16], [8.642, 2.446, 18.169], [6.919, 5.644, 16.165], [1.533, 3.778, 15.108], [9.915, 7.634, 17.653], [4.227, 1.116, 16.371], [1.887, 10.253, 12.32], [8.16, 7.643, 15.96], [5.512, 8.304, 13.543], [5.826, 7.787, 20.132], [1.562, 1.04, 14.574], [4.319, 3.977, 16.328], [6.08, 2.395, 14.975]]}, "structure_after_r2SCAN": {"cell_angstrom": [10.5, 10.5, 29.0], "elements": "O O O Si O Si Si Si O O O O O O Si O Si Si O O O O O O Si O Si O O Si Si Si O Si O O O Si Si O O O O O O O O Si O O O Si O Si O O O O O O Si O Si O Si O Si O Si O Si O O O O O O O Hf O O O O O O Hf Hf Hf O Hf O Hf O O Hf O O O O O O O O O O Hf O O Hf O O O O Hf O Hf Hf O O O O Hf O Hf O O Hf O O O Hf Hf O O Hf Hf Hf Hf O Hf Hf O O Hf Sr O Zr O Sr Zr O Sr O Sr O Sr O Sr O O O O", "tags": "101000111111111001111000110001010101111100111011101011100000001001110000112112112122122211111222121211211222112211112222212112211111212222212221111111111111111111", "positions_angstrom": [[5.235, 5.079, 9.884], [4.009, 0.845, 5.742], [1.756, 2.572, 12.287], [4.506, 9.771, 5.856], [3.148, 3.468, 6.209], [2.521, 4.906, 6.805], [3.605, 5.048, 9.708], [9.22, 2.954, 9.234], [5.252, 0.008, 12.37], [9.98, 6.444, 11.207], [9.783, 3.377, 12.425], [1.783, 6.772, 15.31], [2.875, 6.181, 10.543], [8.067, 7.972, 12.235], [4.797, 2.173, 15.311], [4.399, 2.02, 8.102], [7.486, 9.611, 6.048], [4.141, 2.128, 9.68], [3.914, 2.377, 13.866], [5.581, 1.916, 10.465], [7.98, 0.134, 11.862], [7.993, 0.663, 5.907], [10.472, 0.589, 6.291], [8.596, 8.468, 5.634], [5.164, 0.35, 10.804], [5.488, 6.868, 11.586], [9.773, 7.464, 6.189], [3.448, 8.718, 5.145], [9.188, 4.302, 8.319], [2.224, 2.268, 13.857], [3.411, 1.947, 6.804], [8.442, 6.568, 11.475], [0.634, 7.739, 5.3], [0.591, 3.327, 11.435], [2.069, 1.305, 7.462], [3.22, 8.422, 13.759], [1.548, 6.893, 12.574], [8.928, 9.319, 11.669], [1.171, 6.428, 11.035], [8.14, 3.346, 10.368], [2.666, 6.396, 6.097], [0.243, 10.16, 8.687], [9.078, 8.882, 10.07], [3.574, 0.681, 10.32], [1.082, 4.749, 10.942], [9.349, 5.873, 6.117], [5.818, 9.778, 9.827], [2.533, 6.962, 13.845], [1.075, 7.835, 9.997], [8.902, 1.745, 8.185], [3.386, 3.459, 10.184], [9.834, 4.478, 6.83], [7.606, 6.377, 10.095], [8.268, 3.698, 11.944], [0.097, 2.574, 10.05], [1.863, 9.152, 6.985], [10.144, 7.732, 7.766], [6.03, 9.548, 5.275], [9.42, 3.087, 6.025], [0.948, 4.583, 6.979], [9.185, 1.55, 6.585], [3.348, 5.159, 8.163], [5.997, 6.53, 10.117], [7.209, 9.273, 7.611], [2.166, 7.961, 5.871], [7.117, 2.892, 12.679], [10.383, 8.6, 9.15], [7.916, 5.261, 12.382], [1.078, 0.036, 7.347], [4.611, 9.432, 7.454], [5.838, 8.989, 8.409], [5.655, 7.423, 8.797], [1.031, 1.95, 17.87], [8.97, 5.068, 17.55], [2.124, 3.775, 23.428], [6.255, 2.078, 17.873], [8.726, 7.27, 19.213], [4.563, 0.266, 23.478], [10.242, 0.314, 18.247], [8.818, 3.736, 19.698], [2.159, 2.029, 21.471], [3.86, 9.019, 17.72], [2.123, 0.275, 23.424], [7.376, 7.27, 23.429], [8.813, 0.232, 19.689], [6.001, 3.769, 21.955], [0.752, 3.772, 21.953], [8.669, 5.518, 23.053], [0.992, 3.791, 19.812], [7.623, 2.002, 19.363], [5.888, 7.437, 15.966], [2.353, 5.585, 19.322], [6.3, 5.449, 17.872], [4.566, 3.768, 23.479], [6.0, 0.268, 21.956], [9.814, 0.271, 23.48], [3.585, 7.233, 19.45], [2.161, 9.02, 21.47], [8.904, 9.411, 17.453], [9.816, 3.77, 23.478], [1.139, 9.338, 17.716], [1.085, 7.223, 19.709], [10.132, 2.023, 21.663], [0.993, 0.273, 19.859], [7.155, 9.88, 14.531], [8.667, 9.018, 23.054], [10.137, 9.023, 21.665], [4.884, 2.018, 21.665], [7.727, 8.998, 19.39], [1.289, 4.991, 17.504], [7.411, 5.521, 21.469], [10.135, 5.521, 21.659], [6.378, 9.114, 17.844], [4.982, 3.757, 18.231], [3.522, 3.92, 19.613], [10.213, 3.625, 18.215], [8.666, 2.02, 23.055], [4.886, 9.017, 21.662], [7.412, 9.015, 21.472], [7.375, 3.772, 23.425], [2.125, 7.269, 23.422], [4.927, 0.356, 18.151], [2.162, 5.517, 21.466], [7.514, 8.721, 16.096], [3.608, 5.715, 14.007], [4.886, 5.518, 21.662], [0.75, 0.274, 21.955], [3.793, 2.076, 18.039], [3.489, 0.21, 19.584], [6.283, 3.751, 19.825], [2.382, 8.958, 19.314], [2.368, 2.026, 19.404], [9.817, 7.268, 23.475], [6.246, 0.298, 19.788], [0.753, 7.269, 21.95], [6.004, 7.267, 21.955], [3.417, 5.517, 23.051], [3.416, 2.02, 23.054], [4.566, 7.267, 23.479], [7.753, 5.501, 19.318], [3.417, 9.017, 23.053], [7.409, 2.018, 21.472], [7.373, 0.269, 23.425], [5.1, 7.31, 18.012], [4.962, 4.355, 12.429], [3.776, 5.607, 17.553], [6.872, 0.918, 13.327], [10.304, 9.526, 12.377], [2.555, 9.689, 15.745], [2.669, 4.952, 15.902], [9.033, 1.983, 17.809], [7.41, 5.242, 15.715], [1.777, 3.45, 14.883], [10.35, 7.185, 17.276], [4.46, 0.744, 16.003], [1.978, 9.879, 12.057], [8.609, 7.255, 15.584], [5.604, 8.154, 13.472], [6.25, 7.311, 19.744], [1.822, 0.767, 14.144], [4.492, 3.625, 16.054], [6.342, 2.176, 14.889]]}, "run_times": ["melt and quench of 2 cells with the learned potential PET-MAD, 64 runs (162 atoms): 3,407 to 6,170 s each on 4 vCPUs (AMD EPYC).", "r²SCAN relaxation, 128 runs (162 atoms): 111 to 1,262 s each on 16 vCPUs (AMD EPYC, Intel Xeon).", "HSE06 single point, 4 runs (162 atoms): 439 to 702 s each on 16 vCPUs (AMD EPYC)."]}